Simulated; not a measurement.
{"material": "amorphous Ta₀.₈Si₀.₂O₁.₄₆N₀.₆₃ on Si", "family": "amorphous insulators on silicon, germanium and other cubic channels", "design": {"channel": "Si", "host": "Ta", "guest": "Si", "share": 0.2, "nitrogen": 0.3}, "what": "one periodic stack of amorphous Ta₀.₈Si₀.₂O₁.₄₆N₀.₆₃ and Si(001), with two interfaces", "formula": "Ta28N26O61Si95", "method": "A stack is periodic, with two abrupt interfaces on Si(001), and has no native oxide, interlayer, hydrogen or fixed charge. The insulator has just enough extra anions to take the electrons of the faces' cut bonds. The insulator was melted and quenched between the faces by the learned potential PET-MAD, with every mass set to 25 u, under restraints that keep the channel whole, its back bonds free of anions, the anions apart and the film unpolarised. Then r²SCAN relaxed it for up to about eight steps at one k-point, with the channel's inner planes held, and lined up the two sides by the potentials at their atoms. The insulator's edges are medians over 6 cells of the glass alone, which PET-MAD quenched and r²SCAN relaxed. They are from PBE0 with 1/ε∞ of exact exchange, in one snapshot of PET-MAD's zero-point and 300 K vibrations. The channel's edges are HSE06's at r²SCAN's lattice, with the valence edge raised as spin–orbit coupling raises r²SCAN's. The code is our DFT code, but for the channel's lattice and spin–orbit shift and the glass's ε∞, which are VASP's.", "check_against_measurements": {"summary": "This method failed its check, against internal photoemission from one group on 12 channels and photoemission from seven groups on silicon. Between channels, a change in the insulator's conduction edge over the channel's valence edge was 0.68 eV off (root mean square), where 0.5 was allowed and predicting no change gives 0.70. A change of insulator was 0.69 eV off for electrons, against 0.64, and 0.87 for holes, against 0.92. Without silica, both were about twice as far off as predicting no change. Against internal photoemission, the conduction edges of insulators other than silica lay 0.5 eV too low on silicon, on average, and 0.5 eV too high on germanium. Barriers for holes were 0.7 eV too high on average, and Al₂O₃'s and HfO₂'s on silicon 0.9 to 2.3 eV too high. Nine of the alloy channels weren't compared, SiGe among them. The channel's gap, which the barrier for electrons subtracts, is unchecked, as are the density, the permittivity and the bonds.", "properties": {}}, "caveats": ["The potential feels no long-range field, and it sets where the ions near the interface end up, and so the interface's dipole. Melting eight pairs again in r²SCAN moved their mean barriers by up to 0.7 eV, and the standard errors leave that out.", "A stack has a gap if r²SCAN gives it over 0.3 eV at its one k-point. The others are averaged in, and the mean is unsound if they are the majority.", "By our own rule, a cell is partly crystallised if its cations' strongest Bragg peak is over half a perfect crystal's. Glassy ones have 0.15 to 0.4 of it, and some lie between.", "The hybrid's gaps of these glasses can miss those of real films by about 2 eV either way. Silica's is 9.9 eV against a measured 8.9 (Afanas'ev and Stesmans, 2000)."], "against_photoemission": "This very pair wasn't compared. In the check's Ta₂O₅ on Si, the barrier for holes is 0.53 eV above one group's measured value. Nitrogen moves the valence edge, and this design may miss by another amount.", "this_stack": {"electron_barrier_ev": 0.437, "hole_barrier_ev": 2.579, "r2scan_gap_at_one_k_point_ev": 1.103}, "mean_of_all_stacks": {"electron_barrier_ev": 0.299, "hole_barrier_ev": 2.713, "percent_with_a_gap": 70.0}, "partly_crystallised": false, "strongest_bragg_peak_of_the_cations": 0.245, "mean_atom_of_the_channel_faces": {"bonds_to_insulator_anions": 2.0, "bonds_to_insulator_cations": 0.0, "bonds_along_the_face": 0.0, "share_with_under_four_bonds": 0.0}, "largest_force_left_ev_angstrom": 0.074, "quench_ps": 13.8, "structure_from_learned_potential": {"lattice_angstrom": [[10.88, 0.0, 0.0], [0.0, 10.88, 0.0], [0.0, 0.0, 30.377]], "sites_fractional": [["Si", 0.9774, 0.9753, 0.4481], ["Si", 0.2634, 0.2644, 0.4373], ["Si", 0.9725, 0.4843, 0.442], ["Si", 0.2703, 0.7717, 0.4573], ["Si", 0.4759, 0.9793, 0.4478], ["Si", 0.7723, 0.274, 0.4517], ["Si", 0.4653, 0.4732, 0.4515], ["Si", 0.7801, 0.7582, 0.4425], ["Si", 0.1218, 0.3812, 0.3997], ["Si", 0.3789, 0.1205, 0.3994], ["Si", 0.1278, 0.871, 0.407], ["Si", 0.37, 0.6265, 0.4084], ["Si", 0.6227, 0.3763, 0.4076], ["Si", 0.8744, 0.1273, 0.4061], ["Si", 0.6223, 0.8691, 0.4058], ["Si", 0.8742, 0.6212, 0.3949], ["Si", 0.9982, 0.248, 0.3584], ["Si", 0.2471, 0.9963, 0.3585], ["Si", 0.0063, 0.7517, 0.3575], ["Si", 0.2504, 0.5067, 0.3585], ["Si", 0.505, 0.2512, 0.3586], ["Si", 0.7471, 0.0002, 0.3606], ["Si", 0.4978, 0.7465, 0.3603], ["Si", 0.7413, 0.4951, 0.3572], ["Si", 0.125, 0.125, 0.3134], ["Si", 0.375, 0.375, 0.3134], ["Si", 0.125, 0.625, 0.3134], ["Si", 0.375, 0.875, 0.3134], ["Si", 0.625, 0.125, 0.3134], ["Si", 0.875, 0.375, 0.3134], ["Si", 0.625, 0.625, 0.3134], ["Si", 0.875, 0.875, 0.3134], ["Si", 0.0, 0.0, 0.2686], ["Si", 0.25, 0.25, 0.2686], ["Si", 0.0, 0.5, 0.2686], ["Si", 0.25, 0.75, 0.2686], ["Si", 0.5, 0.0, 0.2686], ["Si", 0.75, 0.25, 0.2686], ["Si", 0.5, 0.5, 0.2686], ["Si", 0.75, 0.75, 0.2686], ["Si", 0.125, 0.375, 0.2238], ["Si", 0.375, 0.125, 0.2238], ["Si", 0.125, 0.875, 0.2238], ["Si", 0.375, 0.625, 0.2238], ["Si", 0.625, 0.375, 0.2238], ["Si", 0.875, 0.125, 0.2238], ["Si", 0.625, 0.875, 0.2238], ["Si", 0.875, 0.625, 0.2238], ["Si", 0.0, 0.25, 0.1791], ["Si", 0.25, 0.0, 0.1791], ["Si", 0.0, 0.75, 0.1791], ["Si", 0.25, 0.5, 0.1791], ["Si", 0.5, 0.25, 0.1791], ["Si", 0.75, 0.0, 0.1791], ["Si", 0.5, 0.75, 0.1791], ["Si", 0.75, 0.5, 0.1791], ["Si", 0.125, 0.125, 0.1343], ["Si", 0.375, 0.375, 0.1343], ["Si", 0.125, 0.625, 0.1343], ["Si", 0.375, 0.875, 0.1343], ["Si", 0.625, 0.125, 0.1343], ["Si", 0.875, 0.375, 0.1343], ["Si", 0.625, 0.625, 0.1343], ["Si", 0.875, 0.875, 0.1343], ["Si", 0.996, 0.0081, 0.0898], ["Si", 0.2496, 0.2546, 0.0884], ["Si", 0.0001, 0.496, 0.0905], ["Si", 0.2543, 0.7491, 0.0897], ["Si", 0.5014, 0.0009, 0.0887], ["Si", 0.742, 0.254, 0.0856], ["Si", 0.4883, 0.5063, 0.0879], ["Si", 0.7507, 0.7475, 0.0935], ["Si", 0.125, 0.3838, 0.0422], ["Si", 0.375, 0.1274, 0.0444], ["Si", 0.1299, 0.8811, 0.0502], ["Si", 0.3673, 0.6316, 0.0379], ["Si", 0.6001, 0.3777, 0.042], ["Si", 0.8767, 0.1321, 0.0404], ["Si", 0.6338, 0.8705, 0.0484], ["Si", 0.8644, 0.6154, 0.0502], ["Si", 0.034, 0.2308, 0.9972], ["Si", 0.2354, 0.0152, 0.0021], ["Si", 0.9912, 0.7554, 0.0155], ["Si", 0.195, 0.5488, 0.9939], ["Si", 0.4631, 0.2623, 0.9915], ["Si", 0.7883, 0.9609, 0.0047], ["Si", 0.5346, 0.7322, 0.0007], ["Si", 0.7242, 0.5118, 0.0017], ["O", 0.5332, 0.041, 0.492], ["O", 0.6637, 0.3718, 0.6924], ["O", 0.1859, 0.1237, 0.6354], ["Ta", 0.1988, 0.3273, 0.9164], ["N", 0.3639, 0.8097, 0.8736], ["N", 0.0316, 0.2903, 0.9434], ["O", 0.7213, 0.2223, 0.4989], ["Ta", 0.8245, 0.0775, 0.7023], ["N", 0.5036, 0.8115, 0.9552], ["Ta", 0.5929, 0.1499, 0.5353], ["O", 0.3845, 0.663, 0.6916], ["N", 0.7275, 0.9828, 0.953], ["Ta", 0.8436, 0.1546, 0.8522], ["Ta", 0.5839, 0.0154, 0.6448], ["N", 0.0788, 0.6606, 0.9805], ["O", 0.7615, 0.174, 0.6534], ["O", 0.7176, 0.4602, 0.77], ["Ta", 0.0205, 0.6504, 0.9191], ["O", 0.2075, 0.6018, 0.8282], ["Ta", 0.4242, 0.666, 0.7565], ["N", 0.4616, 0.2593, 0.5459], ["O", 0.7555, 0.2161, 0.7485], ["O", 0.7489, 0.9227, 0.6628], ["Si", 0.6521, 0.1129, 0.933], ["O", 0.5402, 0.0513, 0.9037], ["Ta", 0.0911, 0.398, 0.5834], ["O", 0.403, 0.4031, 0.6801], ["N", 0.1637, 0.3722, 0.8587], ["O", 0.9497, 0.4793, 0.5614], ["O", 0.2999, 0.2039, 0.797], ["O", 0.2697, 0.0736, 0.5558], ["Ta", 0.233, 0.7807, 0.8385], ["O", 0.2943, 0.9673, 0.9558], ["Si", 0.1775, 0.8605, 0.7439], ["O", 0.9857, 0.5298, 0.8063], ["O", 0.8458, 0.96, 0.7526], ["O", 0.9379, 0.4756, 0.7236], ["O", 0.9728, 0.0001, 0.6769], ["O", 0.633, 0.6247, 0.9865], ["O", 0.8727, 0.9769, 0.8741], ["O", 0.3657, 0.3599, 0.4589], ["O", 0.6503, 0.8328, 0.8697], ["N", 0.2908, 0.7851, 0.772], ["O", 0.4568, 0.5214, 0.5927], ["O", 0.2083, 0.8461, 0.6912], ["O", 0.8649, 0.7243, 0.9196], ["Ta", 0.6009, 0.1062, 0.768], ["Si", 0.8924, 0.8191, 0.7599], ["N", 0.7888, 0.4399, 0.959], ["O", 0.5828, 0.1917, 0.9703], ["N", 0.284, 0.3659, 0.6093], ["Ta", 0.4267, 0.9157, 0.9186], ["O", 0.3994, 0.4972, 0.7626], ["Si", 0.6621, 0.3383, 0.7439], ["O", 0.1696, 0.899, 0.5969], ["N", 0.5241, 0.2717, 0.7613], ["O", 0.1313, 0.1177, 0.9898], ["O", 0.5541, 0.9491, 0.7945], ["O", 0.5392, 0.8408, 0.6595], ["O", 0.7757, 0.6816, 0.4882], ["N", 0.6252, 0.0518, 0.5853], ["Ta", 0.8964, 0.6245, 0.5315], ["Ta", 0.3335, 0.3301, 0.7538], ["O", 0.0181, 0.0013, 0.4996], ["O", 0.8755, 0.381, 0.4618], ["Ta", 0.0728, 0.3813, 0.7076], ["O", 0.7085, 0.1151, 0.82], ["N", 0.6819, 0.3713, 0.6036], ["O", 0.2052, 0.4987, 0.9424], ["O", 0.2319, 0.734, 0.5091], ["Si", 0.2571, 0.019, 0.6052], ["O", 0.8988, 0.8595, 0.9915], ["Ta", 0.3805, 0.4089, 0.5463], ["O", 0.0467, 0.3661, 0.6424], ["Ta", 0.1249, 0.1216, 0.5241], ["N", 0.6681, 0.6173, 0.6551], ["N", 0.8517, 0.7102, 0.7207], ["O", 0.1651, 0.0125, 0.7459], ["O", 0.099, 0.7591, 0.8822], ["N", 0.7716, 0.195, 0.9108], ["O", 0.1941, 0.9612, 0.8329], ["Ta", 0.1791, 0.7337, 0.5692], ["N", 0.244, 0.2449, 0.7047], ["O", 0.7467, 0.615, 0.5647], ["O", 0.4769, 0.5103, 0.5038], ["O", 0.2136, 0.4026, 0.5315], ["N", 0.8071, 0.7393, 0.8004], ["Ta", 0.6987, 0.756, 0.6886], ["N", 0.1679, 0.405, 0.7668], ["Ta", 0.8538, 0.5698, 0.7685], ["Ta", 0.6279, 0.7927, 0.8048], ["O", 0.0132, 0.1416, 0.8296], ["O", 0.1845, 0.5137, 0.683], ["O", 0.5065, 0.6758, 0.8152], ["O", 0.0443, 0.8131, 0.7644], ["O", 0.3726, 0.8801, 0.4647], ["N", 0.9858, 0.212, 0.7133], ["O", 0.2349, 0.1563, 0.894], ["Ta", 0.183, 0.1311, 0.8364], ["N", 0.1683, 0.5723, 0.5939], ["O", 0.972, 0.5043, 0.896], ["O", 0.0039, 0.5742, 0.4836], ["O", 0.5284, 0.2073, 0.649], ["N", 0.3283, 0.7243, 0.6103], ["Ta", 0.361, 0.8218, 0.6583], ["N", 0.5879, 0.7418, 0.7409], ["O", 0.9996, 0.7416, 0.5565], ["N", 0.1841, 0.1884, 0.4752], ["O", 0.3578, 0.304, 0.9557], ["N", 0.3868, 0.9998, 0.6362], ["N", 0.6263, 0.0537, 0.7108], ["Si", 0.1309, 0.4765, 0.8164], ["Ta", 0.8764, 0.3567, 0.917], ["Ta", 0.3037, 0.5434, 0.6403], ["O", 0.8712, 0.8724, 0.4542], ["Ta", 0.3516, 0.2585, 0.6522], ["O", 0.0443, 0.2375, 0.5589], ["Ta", 0.1065, 0.0996, 0.6954], ["Ta", 0.7786, 0.8711, 0.9062], ["O", 0.8644, 0.3267, 0.8516], ["Ta", 0.6366, 0.5357, 0.6023], ["Si", 0.6634, 0.2881, 0.6481]]}, "structure_after_r2scan": {"lattice_angstrom": [[10.88, 0.0, 0.0], [0.0, 10.88, 0.0], [0.0, 0.0, 30.377]], "sites_fractional": [["Si", 0.9804, 0.9741, 0.4477], ["Si", 0.2707, 0.2636, 0.439], ["Si", 0.9782, 0.4841, 0.4411], ["Si", 0.2775, 0.7699, 0.4556], ["Si", 0.4817, 0.9771, 0.4463], ["Si", 0.7799, 0.2737, 0.4499], ["Si", 0.4751, 0.4696, 0.4496], ["Si", 0.7845, 0.7562, 0.4432], ["Si", 0.1285, 0.3793, 0.4008], ["Si", 0.3825, 0.1203, 0.3998], ["Si", 0.131, 0.8696, 0.4074], ["Si", 0.3742, 0.6229, 0.4079], ["Si", 0.6281, 0.3732, 0.4063], ["Si", 0.8797, 0.1261, 0.4054], ["Si", 0.6268, 0.866, 0.4056], ["Si", 0.8773, 0.6208, 0.395], ["Si", 0.0014, 0.2497, 0.3583], ["Si", 0.2484, 0.9969, 0.3586], ["Si", 0.0075, 0.7525, 0.3573], ["Si", 0.2515, 0.506, 0.358], ["Si", 0.5057, 0.2508, 0.3579], ["Si", 0.7491, 1.0, 0.3602], ["Si", 0.4992, 0.7466, 0.3598], ["Si", 0.7438, 0.4963, 0.3567], ["Si", 0.125, 0.125, 0.3134], ["Si", 0.375, 0.375, 0.3134], ["Si", 0.125, 0.625, 0.3134], ["Si", 0.375, 0.875, 0.3134], ["Si", 0.625, 0.125, 0.3134], ["Si", 0.875, 0.375, 0.3134], ["Si", 0.625, 0.625, 0.3134], ["Si", 0.875, 0.875, 0.3134], ["Si", 0.0, 0.0, 0.2686], ["Si", 0.25, 0.25, 0.2686], ["Si", 0.0, 0.5, 0.2686], ["Si", 0.25, 0.75, 0.2686], ["Si", 0.5, 0.0, 0.2686], ["Si", 0.75, 0.25, 0.2686], ["Si", 0.5, 0.5, 0.2686], ["Si", 0.75, 0.75, 0.2686], ["Si", 0.125, 0.375, 0.2238], ["Si", 0.375, 0.125, 0.2238], ["Si", 0.125, 0.875, 0.2238], ["Si", 0.375, 0.625, 0.2238], ["Si", 0.625, 0.375, 0.2238], ["Si", 0.875, 0.125, 0.2238], ["Si", 0.625, 0.875, 0.2238], ["Si", 0.875, 0.625, 0.2238], ["Si", 0.0, 0.25, 0.1791], ["Si", 0.25, 0.0, 0.1791], ["Si", 0.0, 0.75, 0.1791], ["Si", 0.25, 0.5, 0.1791], ["Si", 0.5, 0.25, 0.1791], ["Si", 0.75, 0.0, 0.1791], ["Si", 0.5, 0.75, 0.1791], ["Si", 0.75, 0.5, 0.1791], ["Si", 0.125, 0.125, 0.1343], ["Si", 0.375, 0.375, 0.1343], ["Si", 0.125, 0.625, 0.1343], ["Si", 0.375, 0.875, 0.1343], ["Si", 0.625, 0.125, 0.1343], ["Si", 0.875, 0.375, 0.1343], ["Si", 0.625, 0.625, 0.1343], ["Si", 0.875, 0.875, 0.1343], ["Si", 0.996, 0.0082, 0.0901], ["Si", 0.2512, 0.2527, 0.088], ["Si", 0.9988, 0.4974, 0.0901], ["Si", 0.2523, 0.7501, 0.0892], ["Si", 0.5017, 0.0005, 0.0888], ["Si", 0.7416, 0.2536, 0.0856], ["Si", 0.4893, 0.5049, 0.0879], ["Si", 0.7518, 0.7467, 0.0936], ["Si", 0.1243, 0.3817, 0.0423], ["Si", 0.3747, 0.1228, 0.0431], ["Si", 0.1243, 0.8801, 0.0493], ["Si", 0.3685, 0.631, 0.0381], ["Si", 0.6008, 0.3764, 0.0414], ["Si", 0.8763, 0.1311, 0.0403], ["Si", 0.6329, 0.8686, 0.0489], ["Si", 0.8627, 0.6155, 0.0487], ["Si", 0.0349, 0.2291, 0.9969], ["Si", 0.2327, 0.0106, 0.0014], ["Si", 0.9877, 0.7543, 0.0133], ["Si", 0.1954, 0.5472, 0.9959], ["Si", 0.4661, 0.2589, 0.9917], ["Si", 0.7837, 0.9619, 0.0049], ["Si", 0.5363, 0.7305, 0.0012], ["Si", 0.7234, 0.5113, 0.001], ["O", 0.5408, 0.0362, 0.4911], ["O", 0.6934, 0.361, 0.6922], ["O", 0.2107, 0.1206, 0.6357], ["Ta", 0.2035, 0.3204, 0.9171], ["N", 0.3926, 0.7987, 0.8738], ["N", 0.0327, 0.2874, 0.9427], ["O", 0.7312, 0.2203, 0.4974], ["Ta", 0.8414, 0.0567, 0.6978], ["N", 0.5055, 0.82, 0.958], ["Ta", 0.6079, 0.1429, 0.5332], ["O", 0.4119, 0.6664, 0.6905], ["N", 0.7285, 0.984, 0.9527], ["Ta", 0.8666, 0.1454, 0.8532], ["Ta", 0.6019, 0.0104, 0.6411], ["N", 0.0843, 0.6596, 0.9824], ["O", 0.7933, 0.1702, 0.6523], ["O", 0.753, 0.4422, 0.7695], ["Ta", 0.0513, 0.6298, 0.9183], ["O", 0.2486, 0.5895, 0.8242], ["Ta", 0.453, 0.6575, 0.7549], ["N", 0.4795, 0.2524, 0.5479], ["O", 0.7834, 0.1962, 0.7449], ["O", 0.7778, 0.9183, 0.6604], ["Si", 0.6536, 0.1098, 0.9305], ["O", 0.5413, 0.0466, 0.9016], ["Ta", 0.1107, 0.3972, 0.5816], ["O", 0.4493, 0.4149, 0.6667], ["N", 0.1778, 0.3757, 0.8605], ["O", 0.9683, 0.481, 0.5612], ["O", 0.3272, 0.1951, 0.8002], ["O", 0.2804, 0.0662, 0.5546], ["Ta", 0.2639, 0.7672, 0.8382], ["O", 0.2858, 0.9581, 0.9547], ["Si", 0.2067, 0.8581, 0.7437], ["O", 0.0169, 0.5264, 0.8048], ["O", 0.8642, 0.9483, 0.7506], ["O", 0.9728, 0.48, 0.7209], ["O", 0.0035, 0.9963, 0.679], ["O", 0.6328, 0.6238, 0.9844], ["O", 0.9083, 0.9807, 0.8831], ["O", 0.3761, 0.3555, 0.4625], ["O", 0.7003, 0.8271, 0.8692], ["N", 0.3198, 0.7797, 0.7709], ["O", 0.4768, 0.5163, 0.5863], ["O", 0.2378, 0.85, 0.6908], ["O", 0.9055, 0.7222, 0.9201], ["Ta", 0.63, 0.0911, 0.7671], ["Si", 0.918, 0.8093, 0.7568], ["N", 0.7923, 0.434, 0.9599], ["O", 0.5815, 0.192, 0.9667], ["N", 0.3006, 0.3658, 0.6051], ["Ta", 0.4274, 0.9156, 0.9195], ["O", 0.4374, 0.4855, 0.757], ["Si", 0.6932, 0.323, 0.7432], ["O", 0.1939, 0.8917, 0.6006], ["N", 0.5556, 0.2575, 0.7619], ["O", 0.1332, 0.1175, 0.9886], ["O", 0.5802, 0.9364, 0.7943], ["O", 0.565, 0.8345, 0.6554], ["O", 0.7861, 0.6807, 0.4894], ["N", 0.6514, 0.047, 0.5832], ["Ta", 0.9124, 0.6255, 0.5314], ["Ta", 0.362, 0.3192, 0.7568], ["O", 0.0198, 0.0012, 0.4994], ["O", 0.8809, 0.3816, 0.4613], ["Ta", 0.1071, 0.3847, 0.7056], ["O", 0.7443, 0.0933, 0.8172], ["N", 0.7058, 0.3694, 0.6027], ["O", 0.1976, 0.5005, 0.9424], ["O", 0.2442, 0.7299, 0.5077], ["Si", 0.2771, 0.0165, 0.6045], ["O", 0.8917, 0.8573, 0.9869], ["Ta", 0.3969, 0.402, 0.5414], ["O", 0.0735, 0.3689, 0.6419], ["Ta", 0.1319, 0.1155, 0.5245], ["N", 0.6807, 0.6065, 0.6561], ["N", 0.8741, 0.7032, 0.7178], ["O", 0.1952, 0.0108, 0.7481], ["O", 0.1314, 0.7361, 0.88], ["N", 0.7718, 0.1923, 0.9076], ["O", 0.2195, 0.9469, 0.8346], ["Ta", 0.1971, 0.7322, 0.5684], ["N", 0.2939, 0.2462, 0.7032], ["O", 0.7667, 0.6161, 0.5669], ["O", 0.4982, 0.5068, 0.5013], ["O", 0.226, 0.4041, 0.5292], ["N", 0.8354, 0.7269, 0.7974], ["Ta", 0.719, 0.747, 0.6872], ["N", 0.2001, 0.3975, 0.7668], ["Ta", 0.8828, 0.56, 0.7671], ["Ta", 0.6581, 0.7832, 0.8067], ["O", 0.0367, 0.1326, 0.8284], ["O", 0.2244, 0.5113, 0.682], ["O", 0.5349, 0.6675, 0.8142], ["O", 0.07, 0.8094, 0.7609], ["O", 0.3775, 0.8801, 0.4637], ["N", 0.0344, 0.219, 0.7142], ["O", 0.2409, 0.1516, 0.8939], ["Ta", 0.2039, 0.1154, 0.8357], ["N", 0.1846, 0.5732, 0.5938], ["O", 0.9683, 0.4988, 0.8952], ["O", 0.0143, 0.5733, 0.4825], ["O", 0.5593, 0.2017, 0.6469], ["N", 0.3538, 0.7191, 0.6075], ["Ta", 0.3859, 0.8183, 0.6557], ["N", 0.6161, 0.7337, 0.7404], ["O", 0.0187, 0.7413, 0.5559], ["N", 0.1913, 0.1852, 0.4764], ["O", 0.3573, 0.3064, 0.9573], ["N", 0.4129, 0.9952, 0.6322], ["N", 0.6441, 0.0391, 0.7085], ["Si", 0.1598, 0.4713, 0.8151], ["Ta", 0.8765, 0.3525, 0.9167], ["Ta", 0.3315, 0.5436, 0.6354], ["O", 0.8714, 0.8742, 0.4542], ["Ta", 0.3867, 0.2685, 0.6477], ["O", 0.0592, 0.2367, 0.5596], ["Ta", 0.1375, 0.0965, 0.6958], ["Ta", 0.8137, 0.8692, 0.9125], ["O", 0.8837, 0.3153, 0.8502], ["Ta", 0.6541, 0.531, 0.6013], ["Si", 0.6939, 0.2831, 0.6467]]}, "definitions": "The barrier for holes is the channel's valence edge less the insulator's, and that for electrons is the insulator's conduction edge less the channel's. By our own rule, the glass's valence edge passes over one filled level for every 20 anions, which in oxides usually puts it 0.2 to 0.7 eV under the highest, and with nitrogen can put it further. Its conduction edge passes over up to as many empty levels that are spread over fewer than ten atoms.", "run_times": ["r²SCAN and HSE06 on the channel's crystal in our DFT code (8 atoms): 26 s on 16 vCPUs (Intel Xeon).", "melt, quench and vibrations of the glass with PET-MAD, 6 runs (108 atoms): 2,252 to 3,412 s each on 4 vCPUs (AMD EPYC).", "r²SCAN relaxation of the glass in our DFT code, 6 runs (108 atoms): 176 to 829 s each on 16 vCPUs (AMD EPYC, Intel Xeon).", "levels of the glass in our DFT code, once with HSE06 and twice with dielectric-dependent PBE0, 6 runs (108 atoms): 204 to 554 s each on 16 vCPUs (AMD EPYC, Intel Xeon).", "melt and quench of the insulator on the channel with PET-MAD, 10 runs (210 atoms): 509 to 2,098 s each on 16 vCPUs (AMD EPYC, Intel Xeon).", "r²SCAN relaxation of the stack in our DFT code, 10 runs (210 atoms): 79 to 301 s each on 16 vCPUs (AMD EPYC, Intel Xeon)."]}